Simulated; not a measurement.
{"formula": "KCoNpCl6", "space_group": "P312", "property": "refractive index and optical absorption", "method": {"name": "r²SCAN+U+rVV10 by independent particles, moved to HSE06's gap, without excitons, local fields, phonons or spin–orbit coupling", "program": "dft", "known_error": "In our test on PbTe, whose gap spin–orbit coupling nearly closes, this method falsely made it a solar cell of 28% efficiency."}, "notes": ["Spin–orbit coupling, which is left out, splits a partly filled f shell, and may change the gap and this spectrum markedly.", "The onsets share the error of HSE06's gap. We have no test on such magnets, and in our tests on four magnetic dioxides of actinides HSE06 missed the measured gap by 0.3 eV on average.", "The remaining notes are on the crystal's structure and ground state.", "A partly filled 5f shell has several states in r²SCAN, and a calculation can end in one that is up to 0.1 eV per atom above the lowest, with another gap and another ranking of the magnetic orders.", "The ground state's moments on neptunium are the spins alone, without the orbital moments that spin–orbit coupling brings. The real moments on neptunium, and their order, may be quite different, or they may vanish.", "r²SCAN puts the filled 5f levels of neptunium too high and the empty ones too low, so the real gap may be much wider than r²SCAN's, as it was by 1.5 to 2 eV in our tests of three dioxides.", "With spin–orbit coupling a gap in r²SCAN+U+rVV10 is usually too narrow, so it needn't be nearer the real one than the gap without.", "r²SCAN+U+rVV10 can choose the wrong magnetic order, or give one to a crystal that really has none."], "caution": "Some of these results are doubtful; see the notes after them.", "structure": {"cell": {"a": 6.826, "c": 6.469}, "sites": [["K", "1a", 0, 0, 0], ["Co", "1d", "1/3", "2/3", 0.5], ["Np", "1f", "2/3", "1/3", 0.5], ["Cl", "6l", 0.0316, 0.3788, 0.7198]], "relaxed_in": "r²SCAN+U+rVV10 (U = 2.3 eV on Co)", "starting_structure": "a calculated one from the Alexandria database"}, "values": {"refractive_index_at_long_wavelengths": 1.71, "electronic_permittivity": 2.92, "refractive_index_at_589_nm": 1.74, "refractive_index_at_589_nm_by_polarisation": {"across c": 1.77, "along c": 1.69}, "birefringence_at_long_wavelengths": 0.06, "birefringence_at_589_nm": 0.076, "abbe_number": null, "onset_of_direct_absorption_at_1_per_μm_eV": 2.73, "onset_above_band_gap_eV": 0.02, "onset_of_direct_absorption_at_10_per_μm_eV": 4.82, "direct_absorption_at_589_nm_per_μm": 0, "efficiency_of_an_ideal_solar_cell_0.5_μm_thick_by_direct_absorption_percent": 4.0}, "ground_state": {"method": "r²SCAN+U+rVV10", "program": "dft", "energy_above_hull_meV_per_atom": 81, "magnetic_order": "antiferromagnetic", "kind_of_order_is_decided_in_this_method": false}, "notes_on_the_results": {"notes": ["Spin–orbit coupling takes much of r²SCAN+U+rVV10's gap, so this spectrum, which lacks it, may be far from the real one.", "Every transition is moved up by 1.58 eV, which makes the least direct gap 2.73 eV, as in HSE06. That is also its band gap, to within 0.02 eV.", "The transition across r²SCAN+U+rVV10's least direct gap is weak: its Kane energy 2|p|²/m is 0.02 eV, as a mean over polarisations (0.03 across c and 0.00 along c). No transition at that point up to 3.0 eV higher has a mean Kane energy of 1 eV.", "Some polarisation reaches 1 per μm at 2.73 eV, but from 4.00 to 4.35 eV none does, and only at 4.72 eV do they all. By axis, it is first reached at 2.73 eV across c and 4.72 eV along c. In between, the strongest absorption falls back to 0.00 per μm, at 3.24 eV.", "Up to 10 eV, the mean ε₂, smoothed by 0.1 eV, has peaks of 0.15 at 3.7 eV, 1.1 at 5.0 eV and 2.5 at 8.3 eV.", "The mean index rises by 0.0436 from 656 to 486 nm, for an Abbe number of 17.1, which doesn't count, since the crystal absorbs at or near those wavelengths.", "Sunlight (AM1.5G) offers 3.9 mA/cm² above the band gap of 2.71 eV, of which a film 500 nm thick on a mirror, with no reflection at its front, absorbs 1.8. With only the radiative loss of a perfect absorber with that gap, a film's efficiency would be 4.0%. That is as uncertain as the absorption near the edge.", "The shift exceeds the gap that it corrects, so the strength of the absorption near the edge is uncertain. Where that absorption is strong, the index is uncertain too, even at long wavelengths. In a magnet one shift for all transitions is crude, and those within an ion's own shell, which colour many such crystals, are missing. With Np, spin–orbit coupling could lower the edge by anything from almost nothing to about 1.2 eV, and no value from this spectrum is corrected for that. If p, d or f levels of Np form a band edge, spin–orbit coupling mixes them, which can brighten a weak or forbidden transition, though not one that parity forbids, and can shrink the spread between polarisations. r²SCAN+U+rVV10 misplaces the f levels of Np, so the transitions from or to them are unreliable.", "The order of its spins splits polarisations that the given structure makes alike, so the spread of the onsets is unsure, and the birefringence may owe something to that order.", "A weaker band lies below the main absorption, and the onset at 1 per μm may be either's.", "The remaining notes are on the crystal's structure and ground state.", "The magnetic order is undecided, since the states that were compared may fill their orbitals differently.", "Relaxing the crystal in its magnetic order failed or led to another order, so its structure is not its own minimum."]}, "run_times": {"this_property": ["HSE06 single point with band energies, 2 runs (18 atoms, 18 k-points, bands at 6 k-points, spin-polarised): 4.4 to 7.6 min each on 32 vCPUs (AMD EPYC).", "PBEsol+U single point, 2 runs (18 atoms, 6 k-points, spin-polarised): 7 to 76 s each on 4 vCPUs (AMD EPYC).", "PBEsol+U search for the lowest filling of the orbitals (18 atoms, 6 k-points, spin-polarised, light settings): 39 s on 4 vCPUs (AMD EPYC).", "r²SCAN+U+rVV10 single point with independent-particle optics, 2 runs (18 atoms, 72 k-points, spin-polarised): 8.6 min (1 k-point for the optics, 63 empty bands) and 48 min (126 empty bands, k·p interpolation between the k-points) on 16 vCPUs (Intel Xeon).", "Together these used 21 vCPU-hours."]}}